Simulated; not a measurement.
{"formula": "RbMnSn2I8", "space_group": "P-1", "property": "orbital make-up of the electronic states", "method": {"name": "r²SCAN+U+rVV10 (U = 1.7 eV on Mn), with Löwdin's projections of the states", "program": "our DFT code", "known_error": "In our tests on eleven compounds of Cr to Ni, VASP's U, which acts on other orbitals than our DFT code's, gave the d states 1 to 9 points more of the valence edge, in one made the lowest empty state another band's, and moved the d states' centre up by up to 0.4 eV and the anion's p down by up to 0.6 in the five where those were compared, while another choice of orbitals often changes a share by 10 to 60% of itself."}, "notes": ["Our DFT code projects the states on free atoms' orbitals, made orthogonal by Löwdin's method, and our own script averages over energy, so counts and shares are approximate.", "A shell's centre is the mean energy of the middle 80% of its filled states, over all its element's atoms, and its marks are the means around their 10% and 90% points. Its count includes its share of the bonds, so a formally empty shell has one too.", "Energies are from the valence-band top, and states are counted down to −12 eV, or −17 for Rb 4p, Sn 5s, Sn 5p and I 5p. A shell may have gaps between its marks, so its centre is a mean and needn't be a level. Weight in a distant band can pull a mark far out, and the centre too.", "The U lowers the filled states of the shell that it acts on and raises the empty ones, so these figures depend on its size.", "The shares of the highest filled and the lowest empty state are means over any states that are degenerate with them. Those within 0.3 eV can differ, since a flatter band nearby can outweigh that state.", "The rest of the states lies in shells that aren't named, such as most elements' outer s, or in no orbital, as between the atoms. Most metals' empty p shells aren't projected on, so their neighbours' counts and shares take in part of that weight.", "These states are calculated without spin–orbit coupling, which would split I 5p, Rb 4p and Sn 5p.", "The remaining notes are on the crystal's structure and ground state.", "In our tests on five chlorides and bromides, the gap in r²SCAN with a U was up to 1.5 eV too narrow.", "r²SCAN+U+rVV10 can choose the wrong magnetic order, or give one to a crystal that really has none."], "caution": "The crystal's structure or ground state is in some doubt; see the notes after the results.", "structure": {"cell": {"a": 7.384, "b": 14.559, "c": 9.29, "alpha": 87.58, "beta": 73.05, "gamma": 93.2}, "sites": [["Rb", "2i", 0.0066, 0.7477, 0.9926], ["Mn", "2i", 0.0014, 0.7498, 0.5008], ["Sn", "2i", 0.4528, 0.9601, 0.255], ["Sn", "2i", 0.465, 0.4554, 0.256], ["I", "2i", 0.179, 0.6158, 0.6292], ["I", "2i", 0.188, 0.1141, 0.627], ["I", "2i", 0.1962, 0.879, 0.6291], ["I", "2i", 0.2119, 0.363, 0.6336], ["I", "2i", 0.2363, 0.027, 0.0346], ["I", "2i", 0.2365, 0.5264, 0.0397], ["I", "2i", 0.3408, 0.7692, 0.2218], ["I", "2i", 0.3489, 0.2653, 0.2187]], "relaxed_in": "r²SCAN+U+rVV10 (U = 1.7 eV on Mn)", "starting_structure": "a calculated one from the Alexandria database"}, "values": {"filled_shells": {"Rb 4p": {"electrons_per_atom": 6.0, "centre_eV": -10.52, "lower_mark_eV": -10.5, "upper_mark_eV": -10.5}, "Mn 3d": {"electrons_per_atom": 5.3, "centre_eV": -4.14, "lower_mark_eV": -4.5, "upper_mark_eV": -2.1}, "Sn 5s": {"electrons_per_atom": 1.9, "centre_eV": -5.58, "lower_mark_eV": -8.0, "upper_mark_eV": -0.8}, "Sn 5p": {"electrons_per_atom": 1.7, "centre_eV": null, "lower_mark_eV": null, "upper_mark_eV": -1.0}, "I 5p": {"electrons_per_atom": 5.3, "centre_eV": -1.91, "lower_mark_eV": -3.7, "upper_mark_eV": -0.7}}, "shares_within_0.3_eV_of_the_valence_band_top_percent": {"I 5p": 92, "Sn 5s": 3, "Mn 3d": 2, "Sn 5p": 1, "the rest": 2}, "shares_within_0.3_eV_of_the_conduction_band_bottom_percent": {"I 5p": 97, "Sn 5p": 1, "the rest": 2}, "shares_of_the_highest_filled_state_percent": {"I 5p": 93, "Mn 3d": 3, "Sn 5s": 1, "Sn 5p": 1, "the rest": 1}, "shares_of_the_lowest_empty_state_percent": {"I 5p": 96, "Mn 3d": 1, "Sn 5p": 1, "Sn 5s": 1, "the rest": 2}}, "ground_state": {"method": "r²SCAN+U+rVV10", "program": "our DFT code", "energy_above_hull_meV_per_atom": 105, "magnetic_order": "antiferromagnetic"}, "notes_on_the_results": {"notes": ["Part of Sn 5p lies far down, among the s bands, which pull its lower mark down to −11.1 eV, and can pull its centre too, which comes out at −3.38 eV, so neither is given as a value.", "The highest energy at which Rb 4p holds most of the states is −10.45 eV, and the next band begins 3.55 eV above that.", "The remaining notes are on the crystal's structure and ground state.", "The crystal's relaxation began in space group P-1 with 12 atoms in the primitive cell, and didn't keep that symmetry.", "The electrons with a U may settle in several states, and this is the lowest that a search found in this cell.", "The ground state's band edges weren't searched for again with spin–orbit coupling, so its gap with that may be too wide."]}, "run_times": {"this_property": ["Our DFT code, r²SCAN+U+rVV10 single point with density of states (48 atoms, 36 k-points, 128-point k-mesh for the density of states, spin-polarised): 9.0 min on 32 vCPUs (AMD EPYC)."]}}